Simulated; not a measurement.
{"subject": "Diffusion of one Cu adatom on Ru(0001) with Pt in a quarter of its top layer", "series": ["Adatoms on Ru(0001) with Pt in a quarter of its top layer, in which the adatom changes", "Cu adatoms on Ru(0001), with a solute in a quarter of its top layer, in which the solute changes"], "substrate": "The cell has Pt₄Ru₆₀ and one adatom, in 10.79 × 10.79 Å at 60°, and is 21.9 Å high. It was cut from the hcp crystal (a = 2.697 Å in r²SCAN+rVV10, and r²SCAN+rVV10's c/a of 1.577), with close-packed rows along x, and its lowest 32 atoms are held. The added element's arrangement is a chosen model, p(2×2), and wasn't compared with others, such as mixed, clustered or misfitted ones. The clean slab was relaxed in each semilocal method, also from one random shake, which found nothing lower by over 0.02 eV. No other reconstruction was tried, whatever the real face does.", "method": {"r²SCAN+rVV10": "Plane-wave PAW in the DFT code, with a cutoff of 570 eV (the middle of a smooth one), 3 × 3 k-points centred on Γ, Gaussian smearing of 0.15 eV extrapolated to zero, and a dipole correction. Sites and saddles were run without spin, unless a test of each found a lower magnetic state. Each site and saddle is converged to 0.03 eV/Å on DFT's own forces, and each saddle's DFT curvature along its path is negative or nearly zero, unless a doubt says otherwise. Forces had an SCF tolerance of 1e-6 eV an atom, which is looser than the default. Each energy had the default, and the program's search for lower electronic states.", "PBEsol": "Converged in the same way at its own lattice constant (-0.2%), with a cutoff of 420 eV. Its points began at r²SCAN+rVV10's, and it had no search of its own for other sites or paths.", "RPBE": "Converged in the same way at its own lattice constant (+1.4%), with a cutoff of 420 eV. Its points began at r²SCAN+rVV10's, and it had no search of its own for other sites or paths.", "search": "The learned potential PET-MAD-S v1.6.0 and then PET-OMAD-S v1.0.0, corrected to this case's 15 r²SCAN+rVV10 points, proposed the structures. From 9 unlike places it found 4 sites and traced 2 paths between sites, and 6 exchanges with one surface atom, of which DFT followed the lowest if it came within about 0.6 eV of the hops. Every energy here is DFT's, but which sites a saddle joins, and the stability of each point in other directions, rest on that corrected potential. An exchange that DFT didn't follow can still end far below the adatom's lowest site.", "left_out": "The energies have no zero-point or thermal part, and no spin–orbit coupling. The cell is neutral, and the surface has no defects but those named."}, "known_errors": ["No measurement on a strained, capped, alloyed or partly covered metal was compared. Against 87 measured barriers on flat faces, mostly of metals, r²SCAN+rVV10's median error is 26% (0.08 eV), more often too high than too low, which misses our mark of 20%. Between cases that share an adatom or a substrate and differ by over 0.1 eV, it has the right order in 169 of 186 pairs, with a mean error of 47% of the mean difference. The measurements have errors too, and those of different laboratories sometimes differ severalfold. On the 67 that all three have, the median errors are 25% in r²SCAN+rVV10, 26% in PBEsol and 19% in RPBE.", "Against 26 measured adsorption energies of metal atoms, nearly all on metals, r²SCAN+rVV10's median error is 26% (0.53 eV; always guessing the measured median gives 15%), and it binds too strongly in 21. That misses our mark of 10%.", "A harder search from other starts, begun on another potential, was made for 24 random cases of this sort. It changed none of 31 barriers by over 0.03 eV, and 2 more had a value in only one of the searches. Rearranged structures are only met by chance, and it met one over 0.1 eV below the usual search's lowest in 1 of those cases. In one its lowest site was 1.6 eV (20%) higher.", "In 15 random cases on flat metals, two more layers with a finer k-mesh and more vacuum changed barriers by a mean of 0.01 eV (2% of their mean size) and at most 0.03 eV, and adsorption energies by a mean of 0.04 eV (1% or less of their mean size) and at most 0.14 eV. In 1 case the larger cell gave no barrier. In one more the two cells' lowest sites were unlike structures, 2.8 eV apart.", "In 11 random cases on flat metals, a wider cell changed barriers by a mean of 0.01 eV (3% of their mean size) and at most 0.07 eV, and adsorption energies by a mean of 0.04 eV (1% of their mean size) and at most 0.11 eV. In one more the two cells' lowest sites were unlike structures, 1.1 eV apart."], "meanings": "An adsorption energy is from the clean slab and the free atom, and is negative where the atom binds. A barrier for hopping is the highest saddle on the lowest route that was found from the adatom's lowest site to a copy of it, less that site's energy. A structure counts as rearranged, and not as a site, if an atom of the slab has left its place, or if the adatom lies over 2 Å below where it would touch the slab from above (by covalent radii).", "doubts": ["Some of these results are doubtful; see the notes after them."], "energies_eV": {"barrier for hopping, in the easiest direction": {"r²SCAN+rVV10": 0.19, "PBEsol": 0.207, "RPBE": 0.172}, "adsorption energy": {"r²SCAN+rVV10": -3.539, "PBEsol": -3.527, "RPBE": -2.69}}, "agreement_between_methods": ["The barrier for hopping spans 0.035 eV among these 3 methods, or 18% of their mean size.", "The adsorption energy spans 0.849 eV among these 3 methods, or 26% of their mean size.", "They agree on the sign of each energy that more than one of them gives."], "rates_per_second": {"about": "At 25, 100, 250 and 400 °C, for crossing one copy of that saddle from the site that its barrier counts from, by transition-state theory with no tunnelling or recrossing. Every method takes r²SCAN+rVV10's prefactors, which treat the adatom alone, on a held slab, as a quantum harmonic oscillator. The prefactors haven't been checked against measurements, and an error of 0.1 eV in a barrier changes a rate 49-fold at 25 °C and 5.6-fold at 400 °C.", "hopping, in the easiest direction": {"prefactor": "1.8e12, 1.8e12, 1.8e12, 1.8e12 (from vibrations of 2.6, 2.6 and 5.7 THz at the site, and 3.5 and 6.1 THz across the saddle)", "note": "The barrier is under 3 kT from 400 °C in RPBE. The motion is then no longer by separate hops, and the rate is only a scale.", "r²SCAN+rVV10": "1.1e9, 5.0e9, 2.7e10, 7.0e10", "PBEsol": "5.8e8, 3.0e9, 1.9e10, 5.2e10", "RPBE": "2.3e9, 8.8e9, 4.1e10, 9.5e10", "fastest_over_slowest": "3.9, 3, 2.2, 1.8"}}, "routes_in_r²SCAN+rVV10": {"barrier for hopping, in the easiest direction": "Routes of this height span the whole plane. On the corrected potential one of them has 4 moves, of 1.4, 1.7, 1.7 and 1.4 Å, and advances by (-5.4, 0.0) Å."}, "sites_and_saddles_in_r²SCAN+rVV10": {"lowest site": {"place": "an hcp hollow (above an atom of the second layer)", "nearest_neighbours_A": "3 Ru at 2.50", "height_over_the_clean_slab's_outermost_atom_A": 1.79, "most_displaced_atom_of_the_slab": "Ru, by 0.05 Å", "adatom's_Bader_charge_e": 0.11, "adatom's_Hirshfeld_moment_muB": 0.0, "change_in_the_work_function_eV": -0.38, "atoms_around_the_adatom_A": "Cu 0.00 0.00 0.00; Ru 1.40 -0.81 -1.90; Ru 0.00 1.62 -1.90; Ru -1.40 -0.81 -1.90; Pt 2.70 1.56 -1.78; Pt -2.70 1.56 -1.78; Pt 0.00 -3.12 -1.78; Ru 0.00 0.00 -3.97"}, "saddle of the hop": {"energy_over_the_lowest_site_eV": 0.19, "place": "a bridge", "nearest_neighbours_A": "1 Ru at 2.41, 1 Pt at 2.44", "height_over_the_clean_slab's_outermost_atom_A": 1.91, "most_displaced_atom_of_the_slab": "Pt, by 0.06 Å", "adatom's_Bader_charge_e": 0.18, "adatom's_Hirshfeld_moment_muB": 0.0, "change_in_the_work_function_eV": -0.43, "adatom's_rough_share_of_the_motion_along_the_path": 0.99, "atoms_around_the_adatom_A": "Cu 0.00 0.00 0.00; Ru 1.25 0.01 -2.06; Pt -1.53 0.00 -1.91; Ru -0.12 2.32 -2.02; Ru -0.12 -2.32 -2.01; Ru 2.57 2.33 -2.03; Ru 2.58 -2.33 -2.03; Ru -2.82 -2.35 -2.03; Ru -0.13 0.78 -4.12"}}, "clean_surface": {"work_function_eV": {"r²SCAN+rVV10": 5.23, "PBEsol": 5.27, "RPBE": 4.94}, "top_layer's_d_band_centre_from_the_Fermi_level_eV": {"r²SCAN+rVV10": {"Pt": -3.02, "Ru": -1.58}}}, "free_atom": {"moment_muB": {"r²SCAN+rVV10": 1.0, "PBEsol": 1.0, "RPBE": 1.0}}, "notes_on_the_results": {"doubts": ["For the saddle of the hop, the program warned in r²SCAN+rVV10 that it couldn't rule out a lower magnetic state."]}, "run_times": ["r²SCAN+rVV10 relaxation of a bulk metal in the DFT code (2 atoms): 12 s on 8 vCPUs (AMD EPYC).", "r²SCAN+rVV10 relaxation of a clean slab (64 atoms): 907 s on 16 vCPUs (AMD EPYC).", "search for sites and paths on the learned potential PET-MAD-S v1.6.0 (65 atoms): 380 s on 8 vCPUs (Intel Xeon).", "r²SCAN+rVV10 single points that steer the search in the DFT code, 2 runs (65 atoms): 356 to 641 s each on 16 vCPUs (AMD EPYC, Intel Xeon).", "search for sites and paths on the learned potential PET-OMAD-S v1.0.0, corrected to the DFT points so far, 2 runs (65 atoms): 80 to 181 s each on 8 vCPUs (AMD EPYC, Intel Xeon).", "r²SCAN+rVV10 points that settle a minimum, and its search for lower states, in the DFT code (65 atoms): 3,304 s on 16 vCPUs (Intel Xeon).", "r²SCAN+rVV10 points that settle a saddle, and its search for lower states, in the DFT code, 2 runs (65 atoms): 1,667 to 3,277 s each on 16 vCPUs (AMD EPYC 9755, Intel Xeon 6975P-C).", "r²SCAN+rVV10 single point of a clean slab, with the search for lower states, in the DFT code (64 atoms): 1,371 s on 16 vCPUs (Intel Xeon).", "r²SCAN+rVV10 states of a free atom in the DFT code (1 atoms): 40 s on 8 vCPUs (AMD EPYC).", "r²SCAN+rVV10 single points for the adatom's vibrations in the DFT code, 2 runs (65 atoms): 456 to 623 s each on 16 vCPUs (Intel Xeon).", "PBEsol relaxation of a bulk metal in the DFT code (2 atoms): 8 s on 8 vCPUs (AMD EPYC).", "PBEsol relaxation of a clean slab, 2 runs (64 atoms): 23 to 231 s each on 16 vCPUs (AMD EPYC, Intel Xeon).", "PBEsol single point of a clean slab, with the search for lower states, in the DFT code (64 atoms): 291 s on 16 vCPUs (Intel Xeon).", "PBEsol states of a free atom in the DFT code (1 atoms): 11 s on 8 vCPUs (AMD EPYC).", "PBEsol points that settle a minimum, and its search for lower states, in the DFT code (65 atoms): 341 s on 16 vCPUs (Intel Xeon).", "PBEsol points that settle a saddle, and its search for lower states, in the DFT code, 2 runs (65 atoms): 233 to 1,164 s each on 16 vCPUs (AMD EPYC, Intel Xeon).", "RPBE relaxation of a bulk metal in the DFT code (2 atoms): 8 s on 8 vCPUs (AMD EPYC).", "RPBE relaxation of a clean slab, 2 runs (64 atoms): 26 to 183 s each on 16 vCPUs (AMD EPYC).", "RPBE single point of a clean slab, with the search for lower states, in the DFT code (64 atoms): 228 s on 16 vCPUs (Intel Xeon).", "RPBE states of a free atom in the DFT code (1 atoms): 11 s on 8 vCPUs (AMD EPYC).", "RPBE points that settle a minimum, and its search for lower states, in the DFT code (65 atoms): 191 s on 16 vCPUs (AMD EPYC).", "RPBE points that settle a saddle, and its search for lower states, in the DFT code, 2 runs (65 atoms): 360 to 379 s each on 16 vCPUs (Intel Xeon 6975P-C)."]}